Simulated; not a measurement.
{"formula": "LiFePuO6", "space_group": "P4_2nm", "property": "relaxed structure and formation energy", "method": {"name": "r²SCAN+U (U = 2.5 eV on Fe and 1 eV on Pu)", "program": "dft", "known_error": "On 18 oxides and halides of Np and Pu in our tests, each left out of the fit of its elements' energies, it missed measured formation enthalpies by 0.04 eV per atom on average, but, partly against estimated enthalpies, it put some halides 0.05 to 0.27 too low."}, "notes": ["A learned potential took the relaxation's first steps, and DFT finished it. No distortion of lower symmetry was looked for, except any that an order of spins or orbitals brings, so the crystal may be unstable against one.", "The values with spin–orbit coupling rest on a further run, with no atom moved and the spins started along c. All the others leave it out.", "The hull is built from a list of measured and predicted phases of these elements, in the same method. Most of those were relaxed by a learned potential and then loosely by DFT, which in a few left the potential's cell as it was.", "The energies of the metals with a U, and of O₂, F₂ and Cl₂, each have a shift that is fitted to measured formation enthalpies.", "The density takes Pu's mass number as 244.", "A label such as O1 counts that element's sites, in the structure's order.", "The formation energy is relative to bcc Li, Fe's fitted energy, Pu's fitted energy and O₂'s fitted energy.", "Our list of phases has no other structure of this formula, so none was compared.", "The moments on plutonium are the spins alone, without the orbital moment, which opposes the spin and is usually as large or larger. The real moments on plutonium, and their order, may be quite different, or they may vanish.", "Plutonium has no stable isotope, so this crystal is radioactive.", "The formation energy isn't corrected for spin–orbit coupling.", "In our tests on oxides, the gap in r²SCAN with a U missed measured ones by 0.5 eV on average, and was about as often too wide as too narrow.", "With spin–orbit coupling a gap in r²SCAN+U is usually too narrow, so it needn't be nearer the real one than the gap without.", "r²SCAN+U can choose the wrong magnetic order, or give one to a crystal that really has none."], "caution": "Some of these results are doubtful; see the notes after them.", "structure": {"cell": {"a": 4.849, "c": 8.751}, "sites": [["Li", "2a", 0, 0, 0], ["Fe", "2a", 0, 0, 0.3161], ["Pu", "2a", 0, 0, 0.6622], ["O", "4c", 0.1789, 0.1789, 0.4868], ["O", "4c", 0.1898, 0.1898, 0.8191], ["O", "4c", 0.1855, 0.1855, 0.1723]], "relaxed_in": "r²SCAN+U (U = 2.5 eV on Fe and 1 eV on Pu)", "before_relaxation": {"source": "a calculated one from the Alexandria database", "space_group": "P4_2nm", "cell": {"a": 4.795, "c": 9.253}, "sites": [["Li", "2a", 0, 0, 0], ["Fe", "2a", 0, 0, 0.3267], ["Pu", "2a", 0, 0, 0.6659], ["O", "4c", 0.1849, 0.1849, 0.501], ["O", "4c", 0.198, 0.198, 0.8213], ["O", "4c", 0.2038, 0.2038, 0.1732]]}}, "values": {"formation_energy_eV_per_atom": -1.886, "energy_above_hull_meV_per_atom": 184, "band_gap_eV": 0.89, "gap_is_direct": false, "least_direct_gap_eV": 1.02, "density_g_per_cm3": 6.5, "volume_Å3_per_atom": 11.43, "magnetic_order": "ferromagnetic", "kind_of_order_is_decided_in_this_method": true, "net_moment_μB_per_formula_unit": 5.0, "band_gap_with_spin_orbit_eV": 0.66, "dimensions_of_bonding": 3, "is_polar": true, "nearest_neighbours_Å": {"Fe–O": 1.79, "Pu–O": 1.89, "Li–O": 1.97}, "neighbours": {"Li": "6 O (2 at 1.97, 2 at 2.05 and 2 at 2.20 Å) [LiO₆ octahedron, uneven bonds, angles 79 to 100°]", "Fe": "6 O (2 at 1.79, 2 at 1.93 and 2 at 2.13 Å) [FeO₆ octahedron, uneven bonds, angles 79 to 95°]", "Pu": "6 O (2 at 1.89, 2 at 1.97 and 2 at 2.16 Å) [PuO₆ octahedron, uneven bonds, angles 77 to 98°]", "O1": "1 Fe at 1.93 Å, 1 Pu at 1.97 Å and 1 Li at 2.20 Å", "O2": "1 Pu at 1.89 Å, 1 Li at 2.05 Å and 1 Fe at 2.13 Å", "O3": "1 Fe at 1.79 Å, 1 Li at 1.97 Å and 1 Pu at 2.16 Å"}, "shortest_distances_of_other_pairs_Å": {"Li–Fe": 2.77, "Li–Pu": 2.96, "Fe–Pu": 3.03}, "lowest_mixture_of_other_formulas": [{"formula": "LiFeO2", "space_group": "I4_1/amd", "share_of_atoms": 0.444, "formation_energy_eV_per_atom": -1.949, "structure_is_from": "the Materials Project"}, {"formula": "PuO2", "space_group": "Fm-3m", "share_of_atoms": 0.333, "formation_energy_eV_per_atom": -3.613, "structure_is_from": "the Materials Project"}, {"formula": "O2", "share_of_atoms": 0.222}], "energy_above_that_mixture_meV_per_atom": 184}, "notes_on_the_results": {"notes": ["Through its 6 O, Li shares edges with 1 Fe and 1 Pu, and corners with 4 Fe and 4 Pu. Through its 6 O, Fe shares edges with 1 Li and 1 Pu, and corners with 4 Li and 4 Pu. Through its 6 O, Pu shares edges with 1 Li and 1 Fe, and corners with 4 Li and 4 Fe.", "The gap depends on the magnetic order: on the k-points of the final runs in r²SCAN+U, an order with opposed spins at +1.7 meV per Fe or Pu atom has a gap about 0.4 eV wider than the given order's.", "Occupations of the d and f shells' natural orbitals, out of 1 for each spin, with U = 2.5 eV on Fe and 1 eV on Pu: Fe, majority 0.99 × 3, 0.97, 0.70 and minority 0.39, 0.25, 0.19, 0.17, 0.16; Pu, majority 0.99, 0.61, 0.56, 0.39, 0.28, 0.24, 0.22 and minority 0.41, 0.40, 0.25, 0.23, 0.15 × 2, 0.01. These 5f orbitals are found without spin–orbit coupling, which would mix them, so the real states are combinations of them.", "The electrons with a U may settle in several states, and this is the lowest that a search found in this cell.", "The band gap is indirect, from Γ to A. Both edges of the gap belong to the majority spin. The least direct gap within one spin lies at Γ."]}, "run_times": {"relaxation_and_ground_state": ["The learned potential PET-OMat, first guess at the structure, which DFT may not use (18 atoms): 11 s on 4 vCPUs (AMD EPYC).", "r²SCAN+U single point, 21 runs (18 atoms): from 21 s (100 k-points, spin-polarised, light settings) to 2.1 min (75 k-points, spin-polarised) on 4 vCPUs, summing to 23 min.", "r²SCAN+U single point, 13 runs (spin-polarised): from 14 s (36 atoms, 75 k-points, light settings) to 2.0 min (72 atoms, 32 k-points, light settings) on 16 vCPUs, summing to 10 min.", "r²SCAN+U search for the lowest filling of the orbitals, 2 runs (18 atoms, 18 k-points, spin-polarised, light settings): 25 to 34 s each on 4 vCPUs (Intel Xeon).", "r²SCAN+U relaxation, 3 runs (spin-polarised): from 1.9 min (18 atoms, 75 k-points, 7 steps) to 2.8 min (36 atoms, 32 k-points, 7 steps) on 16 vCPUs (Intel Xeon), summing to 7.5 min.", "r²SCAN+U single point with band energies, 2 runs (18 atoms, 256 k-points, spin-polarised): 26 s (bands at 6 k-points) and 87 s (bands at 65 k-points) on 16 vCPUs.", "r²SCAN+U single point with band energies (18 atoms, 75 k-points, bands at 15 k-points, spin-polarised): 2.2 min on 4 vCPUs (Intel Xeon).", "r²SCAN+U+SOC single point with band energies, 2 runs (18 atoms, 75 k-points): 80 s (bands at 15 k-points) and 6.0 min (with a search for the band edges over many further k-points) on 16 vCPUs (Intel Xeon).", "Together these used 8.9 vCPU-hours."]}}